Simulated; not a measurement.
{"formula": "Ca4ZnCoSi4O14", "space_group": "P-4", "property": "piezoelectric response", "method": {"name": "r²SCAN+U (U = 2.3 eV on Co), from the Berry phases and stresses of strained cells, the Born charges and the vibrations at Γ, at 0 K, with those charges from Berry phases, and with the electronic permittivity in HSE06, in its magnetic order", "program": "dft", "known_error": "In our tests of r²SCAN on three crystals like wurtzite, d₃₃ was 2 to 20% from the measured one, and a soft crystal's coefficients, or those whose electrons' and atoms' parts largely cancel, can be much further off; none of those tests was on a magnet."}, "notes": ["Perturbation theory here doesn't take r²SCAN with spin, so the electronic permittivity, on which k² and g rest in part, is HSE06's. In our tests HSE06's electronic permittivity was 5% below the measured one in MnO, and 7 to 25% below PBEsol+U's in four oxides.", "The coefficients are the independent ones of one domain, in Voigt's notation, with x along a and y in the plane of a and b. e is for a held strain, and d for a free crystal. Both change sign in the inverted crystal.", "The remaining notes are on the crystal's structure and ground state.", "In our tests on oxides, the gap in r²SCAN with a U missed measured ones by 0.5 eV on average, and was about as often too wide as too narrow.", "r²SCAN+U can choose the wrong magnetic order, or give one to a crystal that really has none."], "caution": "The crystal's structure or ground state is in some doubt; see the notes after the results.", "structure": {"cell": {"a": 7.821, "c": 4.997}, "sites": [["Ca", "4h", 0.1682, 0.3311, 0.4977], ["Zn", "1a", 0, 0, 0], ["Co", "1c", 0.5, 0.5, 0], ["Si", "4h", 0.1403, 0.6414, 0.9321], ["O", "2g", 0, 0.5, 0.8157], ["O", "4h", 0.0807, 0.8148, 0.7785], ["O", "4h", 0.1424, 0.6419, 0.2517], ["O", "4h", 0.3137, 0.5834, 0.7768]], "relaxed_in": "r²SCAN+U (U = 2.3 eV on Co)", "starting_structure": "a calculated one from the Alexandria database"}, "values": {"largest_longitudinal_e_C_per_m2": 0.08, "largest_longitudinal_d_pC_per_N": 2.0, "largest_shear_d_pC_per_N": 6.2, "size_of_hydrostatic_d_pC_per_N": 0.0, "largest_longitudinal_g_mV_m_per_N": 20.6, "largest_thickness_coupling_k2_percent": 0.0, "largest_shear_thickness_coupling_k2_percent": 0.9, "largest_clamped_film_e31f_C_per_m2": 0.21, "largest_harvesting_figure_GPa": 0.46, "e_C_per_m2": {"e14": -0.15, "e15": -0.04, "e31": 0.02, "e36": 0.11}, "d_pC_per_N": {"d14": -6.0, "d15": -1.5, "d31": 0.4, "d36": 2.0}, "elastic_constants_GPa": {"C11": 153, "C12": 94.9, "C13": 57.7, "C33": 164, "C44": 25.6, "C66": 58.1, "C16": 0.4}}, "ground_state": {"method": "r²SCAN+U", "program": "dft", "energy_above_hull_meV_per_atom": 11, "magnetic_order": "ferromagnetic", "kind_of_order_is_decided_in_this_method": false}, "notes_on_the_results": {"notes": ["The longitudinal e is largest in size along (x, y, z) = (0.65, 0.50, 0.58), at −0.08 C/m². Of that, −0.09 comes from the electrons with the atoms held, and +0.01 from the atoms' shifts.", "A plate's most nearly longitudinal thickness vibration has a coupling k² of under 0.1%, however the plate is cut. A shear thickness vibration's k² is up to 0.9%, with the normal along (x, y, z) = (0.79, 0.62, 0.00). Its motion is along (x, y, z) = (0.00, 0.00, 1.00), with an e of 0.16 C/m² in size and a stiffness at zero field of 25.6 GPa. The static permittivity along that normal is 12.9.", "In a film that its substrate holds in the plane, the transverse coefficient e₃₁,f, which is the charge on its faces for a stretch in the plane, is up to 0.21 C/m² in size, with the film's normal along (x, y, z) = (0.69, 0.54, 0.49). With that normal, e₃₁,f is +0.21 C/m² for a stretch along (x, y, z) = (−0.39, −0.29, 0.87), against −0.02 for one across that. Of the +0.21, +0.12 comes from the electrons with the atoms held, and +0.09 from the atoms' shifts, to which the vibration at 66 cm⁻¹ (50% O and 25% Ca, by kinetic energy) gives +0.24. The harvesting figure e₃₁,f²/ε is up to 0.46 GPa, with the normal along (x, y, z) = (0.66, 0.51, 0.56), where the film's relative permittivity is 11.1.", "In size, the largest longitudinal d is 2.0 pC/N, along (x, y, z) = (0.64, 0.51, 0.58). The largest voltage coefficient g of a plate with electrodes on its faces, which is d over the free crystal's permittivity, both along its normal, is 20.6 mV m/N, along (x, y, z) = (0.59, 0.48, 0.65). The largest shear coefficient of any cut is 6.2 pC/N in size, with the field along (x, y, z) = (0.12, 0.99, 0.00), and the shear in the plane normal to the field. The crystal isn't polar, so an equal pressure on all sides gives no polarisation.", "For comparison, the crystal was relaxed again and calculated wholly in PBEsol, with a U of 3.32 eV on Co. Its volume there is 0.7% smaller. Its gap on the k-mesh is then 3.13 eV. That gives a largest longitudinal e of 0.15 C/m² and d of 4.2 pC/N. That relaxation, and any run in PBEsol with phonons or Berry phases, count in this record's times, but not in its values.", "The remaining notes are on the crystal's structure and ground state.", "The magnetic order is undecided, since the lowest states are too close to rank with confidence."]}, "run_times": {"this_property": ["r²SCAN+U finite-difference Γ-point phonons with their ground state (24 atoms, 45 k-points, spin-polarised): 11 min on 16 vCPUs (Intel Xeon).", "r²SCAN+U single point with Berry-phase polarisation (24 atoms, 45 k-points, spin-polarised): 22 s on 4 vCPUs (Intel Xeon).", "r²SCAN+U single point with Berry-phase polarisation, 42 runs (24 atoms, spin-polarised): from 12 s to 55 s (both of those: 45 k-points) on 16 vCPUs, summing to 19 min.", "HSE06 single point (24 atoms, 8 k-points, spin-polarised): 2.6 min on 16 vCPUs (Intel Xeon).", "HSE06 DFPT permittivity and Born charges with their ground state (24 atoms, 8 k-points, further k-points of its own for the field's response, spin-polarised): 8.8 min on 16 vCPUs (Intel Xeon).", "PBEsol+U single point, 4 runs (24 atoms, spin-polarised): from 7 s (16 k-points, light settings) to 13 s (45 k-points) on 4 vCPUs (AMD EPYC), summing to 41 s.", "PBEsol+U single point (24 atoms, 128 k-points, spin-polarised): 17 s on 16 vCPUs (AMD EPYC).", "PBEsol+U search for the lowest filling of the orbitals, 2 runs (24 atoms, 8 k-points, spin-polarised, light settings): 8 s each on 4 vCPUs (AMD EPYC).", "PBEsol+U relaxation (24 atoms, 45 k-points, spin-polarised, 6 steps): 19 s on 16 vCPUs (AMD EPYC).", "PBEsol+U single point with band energies, 2 runs (24 atoms, 128 k-points, spin-polarised): 15 s (bands at 6 k-points) and 28 s (bands at 47 k-points) on 16 vCPUs (AMD EPYC).", "PBEsol+U DFPT Γ-point phonons, permittivity and Born charges with their ground state (24 atoms, 45 k-points, further k-points of its own for the field's response, spin-polarised): 3.4 min on 16 vCPUs (Intel Xeon).", "PBEsol+U single point with Berry-phase polarisation (24 atoms, 80 k-points, spin-polarised): 28 s on 4 vCPUs (Intel Xeon).", "PBEsol+U single point with Berry-phase polarisation, 4 runs (24 atoms, 80 k-points, spin-polarised): 23 to 36 s each on 16 vCPUs, summing to 1.9 min.", "Together these used 13 vCPU-hours."]}}